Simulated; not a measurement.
{"formula": "Na3B3O5(OH)2", "space_group": "Pnma", "property": "relaxed structure and formation energy", "method": {"name": "r²SCAN", "program": "dft", "known_error": "On oxides and halides in our tests, it missed measured formation enthalpies by 0.07 eV per atom and volumes by 1% on average. Its competing phases and elements may have used any of our builds. Put on one zero, their energies agreed within 0.13 meV per atom in nine of ten, but about one magnetic run in fifty ended in another state."}, "notes": ["The hull is built from a list of measured and predicted phases of these elements, in the same method. Most of those were relaxed by a learned potential and then loosely by DFT, which in a few left the potential's cell as it was.", "A label such as Na1 counts that element's sites, in the structure's order.", "The formation energy is relative to bcc Na, H₂ molecules, α-rhombohedral B and O₂ molecules.", "Our list of phases has no other structure of this formula, so none was compared.", "The gap in r²SCAN is typically 20 to 30% too narrow, by our tests."], "structure": {"cell": {"a": 8.862, "b": 7.11, "c": 9.53}, "sites": [["Na", "4c", 0.0368, 0.25, 0.1696], ["Na", "8d", 0.2285, 0.5022, 0.8031], ["H", "8d", 0.0844, 0.6208, 0.1081], ["B", "4c", 0.1773, 0.25, 0.5196], ["B", "4c", 0.4047, 0.25, 0.0426], ["B", "4c", 0.4857, 0.25, 0.7845], ["O", "4c", 0.061, 0.25, 0.4201], ["O", "4c", 0.1395, 0.25, 0.6597], ["O", "4c", 0.3008, 0.25, 0.1421], ["O", "4c", 0.3211, 0.25, 0.4755], ["O", "4c", 0.3733, 0.25, 0.8994], ["O", "8d", 0.0338, 0.5806, 0.195]], "relaxed_in": "r²SCAN", "before_relaxation": {"source": "a measured one from the Crystallography Open Database", "space_group": "Pnma", "cell": {"a": 8.923, "b": 7.152, "c": 9.548}, "sites": [["Na", "4c", 0.0361, 0.25, 0.1686], ["Na", "8d", 0.2283, 0.5019, 0.8025], ["H", "8d", 0.078, 0.608, 0.126], ["B", "4c", 0.1754, 0.25, 0.5194], ["B", "4c", 0.4031, 0.25, 0.0413], ["B", "4c", 0.4854, 0.25, 0.7844], ["O", "4c", 0.0583, 0.25, 0.4208], ["O", "4c", 0.1382, 0.25, 0.6596], ["O", "4c", 0.2994, 0.25, 0.1395], ["O", "4c", 0.3169, 0.25, 0.4744], ["O", "4c", 0.3729, 0.25, 0.8976], ["O", "8d", 0.0329, 0.5811, 0.195]]}}, "values": {"formation_energy_eV_per_atom": -2.179, "energy_above_hull_meV_per_atom": 0, "cohesive_energy_eV_per_atom": 5.27, "band_gap_eV": 5.21, "gap_is_direct": false, "least_direct_gap_eV": 5.26, "density_g_per_cm3": 2.38, "volume_Å3_per_atom": 10.01, "magnetic_order": "none", "dimensions_of_bonding": 3, "is_polar": false, "nearest_neighbours_Å": {"H–O": 0.98, "B–O": 1.32, "Na–O": 2.35}, "neighbours": {"Na1": "6 O (5 at 2.35 to 2.40 and 1 at 2.76 Å)", "Na2": "7 O (6 at 2.35 to 2.45 and 1 at 2.80 Å)", "H": "1 O at 0.98 Å, facing 1 O at 1.77 Å (O–H···O 165°)", "B1 and B2": "3 O at 1.32 to 1.43 Å", "B3": "4 O (1 at 1.46, 1 at 1.48 and 2 at 1.49 Å)", "O1": "2 B at 1.40 and 1.43 Å (123° apart) and 3 Na (1 at 2.40 and 2 at 2.80 Å)", "O2 and O5": "2 B at 1.38 to 1.48 Å (125 to 126° apart) and 2 Na at 2.39 Å", "O3": "1 B at 1.32 Å and 4 Na (3 at 2.35 and 1 at 2.76 Å)", "O4": "1 B at 1.34 Å and 3 Na (1 at 2.36 and 2 at 2.45 Å)", "O6": "1 H at 0.98 Å, 1 B at 1.49 Å and 3 Na (1 at 2.36, 1 at 2.40 and 1 at 2.42 Å)"}, "shortest_distances_of_other_pairs_Å": {"Na–B": 2.84, "Na–Na": 2.95}, "lowest_mixture_of_other_formulas": [{"formula": "Na3B3O4(OH)4", "space_group": "Cc", "share_of_atoms": 0.6, "formation_energy_eV_per_atom": -1.994, "structure_is_from": "the Materials Project"}, {"formula": "NaBO2", "space_group": "R-3c", "share_of_atoms": 0.4, "formation_energy_eV_per_atom": -2.435, "structure_is_from": "the Materials Project"}], "energy_above_that_mixture_meV_per_atom": -9}, "measured": ["Measured at an unlisted temperature: a = 8.923 Å, b = 7.152 Å and c = 9.548 Å (Corazza et al., Acta Crystallographica B 31, 1993, 1975; COD 2106666). The relaxed volume is 1.4% smaller. In the measured cell, the relaxed fractional coordinates put every atom but H within 0.04 Å of its measured place, and every H within 0.21 Å. A measured place of H is often rough, above all where it was found with X-rays, which hardly see H and put it too near the atom that it is bonded to.", "Measured: volume 10.16 Å³/atom (diffraction)."], "notes_on_the_results": {"notes": ["DFT reaches this structure both by itself and after a learned potential has taken the relaxation's first steps. No distortion of lower symmetry was looked for, except any that an order of spins or orbitals brings, so the crystal may be unstable against one.", "Through its 6 O, Na1 shares faces with 4 Na, an edge with 1 B, and corners with 2 Na (Na–O–Na 133°) and 5 B. Through its 7 O, Na2 shares faces with 3 Na, edges with 1 Na and 3 B, and corners with 2 Na and 4 B. Through its 3 O, B1 shares edges with 2 Na, and corners with 4 Na and 2 B (B–O–B 123 to 125°). Through its 3 O, B2 shares an edge with 1 Na, and corners with 7 Na and 2 B (B–O–B 123 to 126°). Through its 4 O, B3 shares edges with 4 Na, and corners with 2 Na and 2 B (B–O–B 125 to 126°).", "The relaxed crystal is itself among the listed phases, one from the Materials Project, and the Materials Project or the COD lists a sample in its space group.", "No moments survive from a start with parallel spins.", "The band gap is indirect, from the zone-boundary point k = (0, 0.5, 0.5) to Γ. The least direct gap lies at Γ. Here k is in the reciprocal axes of the conventional cell."]}, "run_times": {"relaxation_and_ground_state": ["The learned potential PET-MAD, first guess at the structure, which DFT may not use (60 atoms): 16 s on 4 vCPUs (Intel Xeon).", "r²SCAN single point, 3 runs (60 atoms): from 13 s to 17 s (both of those: 16 k-points, spin-polarised) on 16 vCPUs (AMD EPYC), summing to 45 s.", "r²SCAN relaxation, 2 runs (60 atoms): 11 s (16 k-points, 5 steps) and 14 s (12 k-points, 8 steps) on 16 vCPUs (AMD EPYC).", "r²SCAN single point with band energies, 2 runs (60 atoms, 16 k-points): 14 s (bands at 15 k-points) and 26 s (bands at 43 k-points) on 16 vCPUs (AMD EPYC).", "Together these used 30 vCPU-minutes."]}}